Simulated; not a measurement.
{"formula": "Zr5Pb3S", "space_group": "P6_3/mcm", "property": "relaxed structure and formation energy", "method": {"name": "r²SCAN", "program": "our DFT code", "known_error": "On alloys and other crystals with few anions or none in our tests, it missed measured formation enthalpies by 0.05 eV per atom and volumes by 1.5% on average. Its competing phases and elements may have used any of our builds. Put on one zero, their energies agreed within 0.13 meV per atom in nine of ten, but about one magnetic run in fifty ended in another state."}, "notes": ["A learned potential took the relaxation's first steps, and DFT finished it. No distortion of lower symmetry was looked for, except any that an order of spins or orbitals brings, so the crystal may be unstable against one.", "The values with spin–orbit coupling rest on a further run, with no atom moved. All the others leave it out. In our tests on six compounds, our DFT code and VASP differed by 0.01 eV per atom on average in the coupling's effect on the formation energy.", "The hull is built from a list of measured and predicted phases of these elements, in the same method. Most of those were relaxed by a learned potential and then loosely by DFT, which in a few left the potential's cell as it was.", "In our tests the cohesive energies of 22 transition metals missed by 0.4 eV per atom on average, and a compound carries its elements' errors in proportion.", "Without spin–orbit coupling, which lowers free atoms of Tl, Pb, Bi and Po, the cohesive energy is too high.", "The states at the Fermi level are averaged over about 0.1 eV.", "A label such as Zr1 counts that element's sites, in the structure's order.", "Our list of phases has no other structure of this formula, so none was compared."], "structure": {"cell": {"a": 8.649, "c": 6.06}, "sites": [["Zr", "4d", "1/3", "2/3", 0], ["Zr", "6g", 0.2492, 0, 0.25], ["Pb", "6g", 0.6011, 0, 0.25], ["S", "2b", 0, 0, 0]], "relaxed_in": "r²SCAN", "before_relaxation": {"source": "a calculated one from the Open Quantum Materials Database", "space_group": "P6_3/mcm", "cell": {"a": 8.678, "c": 6.091}, "sites": [["Zr", "4d", "1/3", "2/3", 0], ["Zr", "6g", 0.2476, 0, 0.25], ["Pb", "6g", 0.6009, 0, 0.25], ["S", "2b", 0, 0, 0]]}}, "values": {"formation_energy_eV_per_atom": -0.77, "energy_above_hull_meV_per_atom": 0, "cohesive_energy_eV_per_atom": 5.2, "band_gap_eV": 0.0, "states_at_fermi_level_per_eV_per_atom": 0.43, "unenhanced_sommerfeld_coefficient_mJ_per_K2_per_mol_of_atoms": 1.02, "density_g_per_cm3": 9.39, "volume_Å3_per_atom": 21.81, "magnetic_order": "none", "formation_energy_with_spin_orbit_eV_per_atom": -0.783, "band_gap_with_spin_orbit_eV": 0.0, "states_at_fermi_level_with_spin_orbit_per_eV_per_atom": 0.43, "dimensions_of_bonding": 3, "is_polar": false, "nearest_neighbours_Å": {"Zr–S": 2.63, "Zr–Pb": 3.02, "Zr–Zr": 3.03}, "neighbours": {"Zr1": "8 Zr (2 at 3.03 and 6 at 3.64 Å) and 6 Pb at 3.05 Å", "Zr2": "2 S at 2.63 Å (70° apart), 5 Pb (2 at 3.02, 1 at 3.04 and 2 at 3.29 Å) and 10 Zr (4 at 3.64, 4 at 3.72 and 2 at 3.73 Å)", "Pb": "9 Zr at 3.02 to 3.29 Å and 2 Pb at 3.50 Å", "S": "6 Zr at 2.63 Å [SZr₆ octahedron]"}, "lowest_mixture_of_other_formulas": [{"formula": "Zr5Pb4", "space_group": "P6_3/mcm", "share_of_atoms": 0.533, "formation_energy_eV_per_atom": -0.385, "structure_is_by_analogy": true}, {"formula": "Zr20Pb13", "space_group": "P2/m", "share_of_atoms": 0.244, "formation_energy_eV_per_atom": -0.379, "structure_is_by_analogy": true}, {"formula": "ZrS", "space_group": "P-6m2", "share_of_atoms": 0.222, "formation_energy_eV_per_atom": -1.859, "structure_is_by_analogy": true}], "energy_above_that_mixture_meV_per_atom": -59}, "notes_on_the_results": {"notes": ["The formation energy is relative to ω-Zr (lower in r²SCAN than its usual form), fcc Pb and orthorhombic S₈.", "The relaxed crystal is itself among the listed phases, one built by analogy with a form of Zr₅Sn₃S.", "No lower state came from starting with parallel spins."]}, "run_times": {"relaxation_and_ground_state": ["Our DFT code, r²SCAN single point (18 atoms, 36 k-points, spin-polarised): 23 s on 4 vCPUs (AMD EPYC).", "Our DFT code, r²SCAN relaxation (18 atoms, 150 k-points, 5 steps): 12 s on 16 vCPUs (AMD EPYC).", "Our DFT code, r²SCAN single point, 3 runs (18 atoms, 96 k-points, light settings): from 11 s to 26 s (spin-polarised) on 4 vCPUs (AMD EPYC), summing to 63 s.", "Our DFT code, r²SCAN single point (18 atoms, 288 k-points): 10 s on 16 vCPUs (AMD EPYC).", "Our DFT code, r²SCAN single point with band energies (18 atoms, 175 k-points, bands at 78 k-points): 16 s on 16 vCPUs (AMD EPYC).", "Our DFT code, r²SCAN single point with density of states (18 atoms, 80 k-points, 640-point k-mesh for the density of states): 14 s on 16 vCPUs (AMD EPYC).", "Our DFT code, r²SCAN+SOC single point with density of states (18 atoms, 80 k-points, 640-point k-mesh for the density of states): 44 s on 16 vCPUs (AMD EPYC).", "Together these used 31 vCPU-minutes."]}}